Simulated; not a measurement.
{"formula": "Cs2NaNbF6", "space_group": "Fm-3m", "property": "Bader charges", "method": {"name": "r²SCAN, with Bader's analysis of the density", "program": "our DFT code", "known_error": "In our tests on over 100 crystals, our DFT code's and VASP's mean charges of an element differed by 0.01 e in the median, and by about 0.3 e at most, in perchlorates, where our DFT code's match a calculation with all the electrons."}, "notes": ["A Bader charge is not an oxidation state: in a salt it's usually smaller, and in an alloy it also counts how the atoms share the space.", "Our own script averages the atoms' charges, and gives any maximum of the density on a bond between two like atoms of a non-metal or metalloid to those atoms.", "The remaining notes are on the crystal's structure and ground state.", "r²SCAN can choose the wrong magnetic order, or give one to a crystal that really has none."], "caution": "The crystal's structure or ground state is in some doubt; see the notes after the results.", "structure": {"cell": {"a": 8.883}, "sites": [["Cs", "8c", 0.25, 0.25, 0.25], ["Na", "4a", 0, 0, 0], ["Nb", "4b", 0.5, 0.5, 0.5], ["F", "24e", 0.2637, 0, 0]], "relaxed_in": "r²SCAN", "starting_structure": "a calculated one from the Alexandria database"}, "values": {"mean_charges_e": {"Cs": 0.91, "Na": 0.91, "Nb": 2.19, "F": -0.82}, "mean_basin_volumes_Å3": {"Cs": 31.5, "Na": 8.3, "Nb": 12.5, "F": 15.2}}, "ground_state": {"method": "r²SCAN", "program": "our DFT code", "energy_above_hull_meV_per_atom": 17, "magnetic_order": "antiferromagnetic", "kind_of_order_is_decided_in_this_method": false}, "notes_on_the_results": {"notes": ["The remaining notes are on the crystal's structure and ground state.", "The magnetic order is undecided, since the lowest states are too close to rank with confidence.", "In its magnetic order, a distortion strains the crystal by up to 1.4% and shifts atoms by up to 0.03 Å, which is averaged out in the structure that is given.", "Without a U, the gap in r²SCAN of a compound with moments on an open d shell can be several times too narrow."]}, "run_times": {"this_property": ["Our DFT code, r²SCAN single point with Bader charges (20 atoms, 100 k-points, spin-polarised): 29 s on 16 vCPUs (Intel Xeon)."]}}